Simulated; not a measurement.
{"formula": "SrCu2SiS4", "space_group": "I222", "property": "band gap", "method": {"name": "HSE06, without phonons or spin–orbit coupling, but for the values that name the coupling", "program": "dft", "known_error": "In our tests on 80 compounds of Cu or Ag, HSE06 missed the measured gap by 0.35 eV on average, and was usually too narrow."}, "notes": ["Coordinates of k are in the reciprocal axes of the conventional cell."], "structure": {"cell": {"a": 6.17, "b": 6.789, "c": 7.741}, "sites": [["Sr", "2a", 0, 0, 0], ["Cu", "4j", 0, 0.5, 0.179], ["Si", "2c", 0, 0, 0.5], ["S", "8k", 0.2008, 0.1801, 0.34]], "relaxed_in": "r²SCAN", "starting_structure": "a calculated one from the Alexandria database"}, "values": {"band_gap_eV": 1.9, "gap_type": "direct", "valence_top_at": "zone-boundary point k = (0, 0, 1)", "conduction_bottom_at": "zone-boundary point k = (0, 0, 1)", "least_direct_gap_eV": 1.9, "band_gap_with_spin_orbit_eV": 1.89}, "measured": ["Measured on SrCu2SiS4 (P3121): band gap 3.04 eV (powder, 295 K, diffuse reflectance).", "Measured on Cu2SrSiS4 (P31): smallest direct gap 3.4 eV (powder, diffuse reflectance)."], "ground_state": {"method": "r²SCAN", "program": "dft", "energy_above_hull_meV_per_atom": 39, "band_gap_eV": 1.13, "magnetic_order": "none"}, "notes_on_the_results": {"notes": ["The gap with spin–orbit coupling is HSE06's, less the 0.01 eV that the coupling takes from the gap in r²SCAN on this structure."]}, "run_times": {"this_property": ["HSE06 single point with band energies (8 atoms, 108 k-points, bands at 2 k-points): 21 s on 16 vCPUs (AMD EPYC).", "r²SCAN+SOC single point with band energies (8 atoms, 4×4×4 k-mesh, with a search for the band edges over many further k-points): 23 s on 16 vCPUs (AMD EPYC).", "Together these used 12 vCPU-minutes.", "Of these, the runs added for a study of the band edges with spin–orbit coupling (methods run: r²SCAN+SOC) used 6.1 vCPU-minutes.", "A calculation may also rest on runs that weren't added for it."]}}